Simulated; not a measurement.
{"formula": "Ca2Ga2GeO7", "space_group": "P2_1", "property": "spontaneous polarisation and its reversal", "method": {"name": "r²SCAN, by the Berry phase along a path from a relaxed non-polar structure, at 0 K", "program": "The DFT code, with our own scripts for that structure, the path, the branch and the barrier", "known_error": "In our tests on 22 ferroelectric phases, the polarisation at 0 K was typically 28% from the one measured at finite temperature and usually too high, by half or more in all five with barriers under 5 meV per atom. At worst it was 6.6 times the measured one in SrBi₂Ta₂O₉ and 3.5 times in Sn₂P₂S₆, or 1.9 and 2.3 times other published values, which we took up only after seeing those misses. No measurement tests the barrier or the field."}, "notes": ["The polarisation by this route is the change from the reference, a non-polar structure halfway to the reversed crystal, on the one branch that the Berry phase follows over 7 points of a path from there to the crystal, which are interpolated and not relaxed. It is the charge that this route carries, and one that moves other atoms, or turns whole molecules, can give another size or the opposite sign.", "The reference was relaxed with its symmetry held, and is given with its own axes, origin and order of sites.", "The ideal field comes from the path's steepest slope of the energy against the polarisation, with the whole crystal turning over at once. Real crystals switch at far lower fields, by moving the walls between domains, if they don't break down first.", "Of six far references that were found, DFT was given only the two that a learned potential, PET-OMat, chose after relaxing each itself. No value here is the potential's.", "References were sought only in the crystal's primitive cell. An antipolar order that needs a larger cell wasn't tried, and could lie far lower, even below the crystal.", "Beside a near reference, a far one is taken for the top of the polar well only where a firm path with a low barrier leads to it.", "The remaining notes are on the crystal's structure and ground state.", "The gap in r²SCAN is typically 20 to 30% too narrow, by our tests."], "caution": "Some of these results are doubtful; see the notes after them.", "structure": {"cell": {"a": 5.183, "b": 7.878, "c": 7.905, "beta": 91.38}, "sites": [["Ca", "2a", 0.004, 0, 0.3942], ["Ca", "2a", 0.0259, 0.317, 0.0704], ["Ga", "2a", 0.4695, 0.5233, 0.8966], ["Ga", "2a", 0.497, 0.6673, 0.2558], ["Ge", "2a", 0.4519, 0.812, 0.6072], ["O", "2a", 0.1869, 0.024, 0.1109], ["O", "2a", 0.2168, 0.3074, 0.3912], ["O", "2a", 0.2901, 0.3332, 0.8206], ["O", "2a", 0.2979, 0.5661, 0.0931], ["O", "2a", 0.2815, 0.7479, 0.4204], ["O", "2a", 0.2994, 0.0097, 0.6331], ["O", "2a", 0.3025, 0.6859, 0.7609]], "relaxed_in": "r²SCAN", "starting_structure": "a calculated one from the Materials Project"}, "values": {"spontaneous_polarisation_μC_per_cm2": null, "switching_barrier_upper_bound_meV_per_atom": 86.9, "polar_well_depth_upper_bound_meV_per_atom": 79.6, "ideal_switching_field_upper_bound_MV_per_cm": 510, "polarisation_by_this_route_μC_per_cm2": 8.4, "its_components_along_the_axes_μC_per_cm2": {"b": 8.4}, "quanta_between_branches_μC_per_cm2": {"b": 39.1}, "shifts_along_the_polarisation_Å": {"Ca1": -0.48, "Ca2": 0.05, "Ga1": 0.23, "Ga2": 0.32, "Ge": 0.01, "O1": -0.06, "O2": -0.03, "O3": 0.18, "O4": -0.18, "O5": -0.49, "O6": 0.21, "O7": 0.38}, "reference_band_gap_eV": 3.58, "reference_energy_above_the_crystal_meV_per_atom": 79.6, "reference_structure": {"space_group": "P2_1/m", "cell": {"a": 5.29, "b": 7.897, "c": 7.67, "beta": 94.03}, "sites": [["Ca", "2a", 0, 0, 0], ["Ca", "2e", 0.025, 0.25, 0.5716], ["Ga", "4f", 0.4435, 0.5665, 0.6559], ["Ge", "2e", 0.4695, 0.25, 0.931], ["O", "2e", 0.3235, 0.25, 0.1275], ["O", "2e", 0.7591, 0.25, 0.3324], ["O", "2e", 0.7914, 0.25, 0.9018], ["O", "4f", 0.2588, 0.0288, 0.4441], ["O", "4f", 0.3151, 0.0774, 0.8187]]}}, "ground_state": {"method": "r²SCAN", "program": "dft", "energy_above_hull_meV_per_atom": 23, "magnetic_order": "none"}, "notes_on_the_results": {"notes": ["The polarisation is given as this route's and not as the crystal's, since the route carries so little charge for its barrier that a field is unlikely to drive it.", "The shifts of the crystal's sites run from the reference to the crystal, and are measured from the mean of the O atoms. The largest shift in any direction is 0.96 Å, of Ca.", "The path has a hump, 65% of the way from the crystal to the reference. It may be far smaller or absent on a better path, and another route could be easier. Without the hump, the barrier would be the reference's own height.", "The path has a gap at every point that was calculated.", "Another reference, in space group P2_1/m, lies 103 meV per atom above the crystal. Its unrelaxed path's barrier is 195 meV per atom. By that route the polarisation would be 47.5 μC/cm² along +b, since other atoms end in other places, and so more or less charge is carried across the crystal.", "The search went on to far references, which take a large shear, or a shift of over 1.2 Å for some atom or 0.56 Å as a root mean square. Their paths' values are printed only for comparison, since a real crystal may well not switch by so long a route.", "A far one, in space group P-42_1m, lies 9.9 meV per atom above the crystal. Its unrelaxed path's barrier is 419 meV per atom, and it carries 30.7 μC/cm².", "A far one, in space group Cmcm, lies 286 meV per atom above the crystal. Its unrelaxed path's barrier is 478 meV per atom, and it carries 8.4 μC/cm²."]}, "run_times": {"this_property": ["r²SCAN relaxation, 7 runs (24 atoms): from 7 s (36 k-points, 2 steps) to 20 s (36 k-points, 11 steps) on 16 vCPUs, summing to 92 s.", "r²SCAN relaxation, 2 runs (24 atoms, 24 k-points): 29 s (5 steps) and 38 s (8 steps) on 4 vCPUs (Intel Xeon).", "r²SCAN single point, 2 runs (24 atoms, 126 k-points): 18 to 22 s each on 16 vCPUs (Intel Xeon).", "r²SCAN single point with band energies, 5 runs (24 atoms): from 8 s (36 k-points, bands at 27 k-points) to 24 s (36 k-points, bands at 94 k-points) on 16 vCPUs (Intel Xeon), summing to 93 s.", "r²SCAN single point with band energies, 4 runs (24 atoms): from 30 s (36 k-points, bands at 5 k-points) to 38 s (24 k-points, bands at 18 k-points) on 4 vCPUs (Intel Xeon), summing to 2.2 min.", "r²SCAN single point with Berry-phase polarisation, 32 runs (24 atoms): from 11 s to 25 s (both of those: 80 k-points) on 16 vCPUs, summing to 8.5 min.", "r²SCAN single point with Berry-phase polarisation, 2 runs (24 atoms): 49 s (80 k-points) and 54 s (100 k-points) on 4 vCPUs (Intel Xeon).", "The learned potential PET-OMat, screening of polarisation-switching paths (24 atoms, 6 paths): 34 s on 4 vCPUs (Intel Xeon).", "Together these used 3.6 vCPU-hours."]}}